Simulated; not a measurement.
{"formula": "Ge3As4", "space_group": "P-43m", "property": "electric field gradients and quadrupole couplings", "method": {"name": "r²SCAN", "program": "dft", "known_error": "In our tests on 74 crystals, 83 quadrupole couplings of various elements lay typically 10% from the measured ones, and within 25% four times in five, though small ones can be far off."}, "notes": ["The gradients are for atoms at rest. Vzz is the tensor's principal value of largest size. A coupling is the size of eQVzz/h, for the isotope's tabulated quadrupole moment Q (Stone, IAEA, INDC(NDS)-0833, 2021)."], "caution": "The crystal's structure or ground state is in some doubt; see the notes after the results.", "structure": {"cell": {"a": 5.463}, "sites": [["Ge", "3c", 0, 0.5, 0.5], ["As", "4e", 0.2207, 0.2207, 0.2207]], "relaxed_in": "r²SCAN", "starting_structure": "a calculated one from the Materials Project"}, "values": {"sites": {"Ge": {"Vzz_1e21_V_per_m2": -0.139, "asymmetry": 0.0, "isotope": "73Ge", "quadrupole_coupling_size_MHz": 0.657, "highest_NQR_line_MHz": 0.109}, "As": {"Vzz_1e21_V_per_m2": -9.15, "asymmetry": 0.0, "Vzz_axis": "along ⟨111⟩", "isotope": "75As", "quadrupole_coupling_size_MHz": 68.8, "highest_NQR_line_MHz": 34.4}}}, "ground_state": {"method": "r²SCAN", "program": "dft", "energy_above_hull_meV_per_atom": 56, "magnetic_order": "none"}, "notes_on_the_results": {"notes": ["Among the atoms of As, Vzz lies along 4 different directions.", "By Löwdin's projections, As's p orbital along the axis of Vzz holds 1.26 electrons, and the two across it 1.06 each on average. These counts move charge from anions to cations, so they compare only between sites with like neighbours, and to about 0.03 electron. In our tests such counts followed large changes of a gradient, but not always those of about 10%.", "The remaining notes are on the crystal's structure and ground state.", "In r²SCAN, a gap as narrow as this crystal's is often half the real one, or less."]}, "run_times": {"this_property": ["r²SCAN single point with electric field gradients (7 atoms, 256 k-points): 7 s on 4 vCPUs (AMD EPYC).", "r²SCAN single point (7 atoms, 256 k-points): 7 s on 4 vCPUs (AMD EPYC).", "Together these used 56 vCPU-seconds."]}}